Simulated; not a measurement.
{"formula": "K2NbI2Br4", "space_group": "C2/m", "property": "effective masses", "method": {"name": "r²SCAN+rVV10 without spin–orbit coupling or phonons, as the bare bands' conductivity masses, averaged over each edge's carriers at 300 K", "program": "The DFT code and BoltzTraP2 26.3.1", "known_error": "We have no test on magnets or on bands as narrow as its holes', whose masses depend strongly on the functional, and whose real carriers often hop as small polarons."}, "notes": ["A carrier's mass is the harmonic mean over directions.", "The distance to the next band is the least at one k-point, among the states within 0.1 eV of the edge.", "Spin–orbit coupling on its heavy atoms can change the masses markedly.", "The moments are held in their order, which a real crystal may have lost at 300 K. Another order, even of nearly the same energy, can halve or double a heavy mass.", "Values are capped at 50 mₑ. A heavier mass is only rough, and the interpolation's noise can make it far too light.", "The remaining notes are on the crystal's structure and ground state.", "Without a U, the gap in r²SCAN+rVV10 of a compound with moments on an open d shell can be several times too narrow.", "r²SCAN+rVV10 can choose the wrong magnetic order, or give one to a crystal that really has none."], "caution": "Some of these results are doubtful; see the notes after them.", "structure": {"cell": {"a": 9.954, "b": 11.053, "c": 7.465, "beta": 131.95}, "sites": [["K", "4g", 0, 0.2261, 0], ["Nb", "2c", 0, 0, 0.5], ["I", "4i", 0.297, 0, 0.9998], ["Br", "4h", 0, 0.2356, 0.5], ["Br", "4i", 0.213, 0, 0.4227]], "relaxed_in": "r²SCAN+rVV10", "starting_structure": "a calculated one, made by putting other elements into a structure from the Materials Project or the Crystallography Open Database and relaxing it with the learned potential PET-OMat"}, "values": {"electron_mass_mₑ": 2.2, "electron_masses_by_direction_mₑ": {"at 8° from a": 1.7, "at 8° from the normal to the ab plane": 2.3, "along b": 2.7}, "electron_density_of_states_mass_mₑ": 4.4, "effective_density_of_conduction_states_at_300_K_per_cm3": 2.3e+20, "distance_to_the_next_conduction_band_of_its_spin_eV": 0.0, "hole_mass_mₑ": 14, "hole_masses_by_direction_mₑ": {"along b": 9.3, "normal to the ab plane": 9.7, "along a": "over 50"}, "hole_density_of_states_mass_mₑ": 12, "effective_density_of_valence_states_at_300_K_per_cm3": 1e+21, "distance_to_the_next_valence_band_of_its_spin_eV": 1.02}, "ground_state": {"method": "r²SCAN+rVV10", "program": "dft", "energy_above_hull_meV_per_atom": 12, "magnetic_order": "antiferromagnetic"}, "notes_on_the_results": {"notes": ["Holes: 9.29 mₑ along b, 9.73 normal to the ab plane and 1100 along a, with a harmonic mean of 14.2. Their density-of-states mass, with all bands and valleys, is 11.8 mₑ. At the edge's own wavevector, the next band of its spin lies 1.44 eV lower. Among the states within 0.1 eV of the edge, that vertical distance falls to about 1.02 eV.", "The gap of these bands, 0.51 eV, is well under HSE06's, 1.53, so their edges may be other states than the real ones, or have other shapes.", "The magnetic cell is twice as large as the crystal's primitive cell. That folds the bands, so the next band can be the same one, brought from another wavevector."]}, "run_times": {"this_property": ["r²SCAN+rVV10 single point with band energies, 6 runs (18 atoms, 64 k-points, spin-polarised): from 10 s (bands at 1 k-point) to 73 s (bands at 266 k-points) on 16 vCPUs, summing to 4.2 min.", "BoltzTraP2, band interpolation and Boltzmann transport (18 atoms, 8 bands, 492 irreducible k-points): 4 s on 4 vCPUs (AMD EPYC).", "Together these used 67 vCPU-minutes."]}}